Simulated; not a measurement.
{"formula": "CClF3", "space_group": "Cmc2_1", "property": "spin–orbit splittings at the band edges", "method": {"name": "r²SCAN with spin–orbit coupling", "program": "dft", "known_error": "In our tests on 11 semiconductors with no atom heavier than tellurium, r²SCAN's split-off energies were typically 5% under the measured ones (in Carrier and Wei, arXiv:cond-mat/0403409), while its gaps are usually too narrow, and its spin splittings have had only one test against measurement (Sakano et al., arXiv:1205.3005)."}, "notes": ["The bands, and so the gap, were made self-consistent with spin–orbit coupling, with no atom moved.", "Coordinates of k are in the reciprocal axes of the conventional cell.", "The remaining notes are on the crystal's structure and ground state.", "In a crystal of molecules, the gap in r²SCAN+rVV10 was typically 35 to 45% narrower than by G₀W₀ in our tests."], "structure": {"cell": {"a": 7.024, "b": 9.472, "c": 4.571}, "sites": [["C", "4a", 0, 0.184, 0], ["Cl", "4a", 0, 0.3636, 0.0986], ["F", "4a", 0, 0.1705, 0.7107], ["F", "8b", 0.1535, 0.1201, 0.1064]], "relaxed_in": "r²SCAN+rVV10", "starting_structure": "a calculated one from the Materials Project"}, "values": {"r²SCAN_gap_without_the_coupling_eV": 7.15, "r²SCAN_gap_with_the_coupling_eV": 7.15, "valence_top_at": "near k = (0.44, 0, 0)", "conduction_bottom_at": "Γ", "valence_spin_splitting_meV": 10, "conduction_spin_splitting_meV": 0, "conduction_spin_splitting_coefficient_α_eV_Å": "under 0.05"}, "ground_state": {"method": "r²SCAN+rVV10", "program": "dft", "energy_above_hull_meV_per_atom": 19, "magnetic_order": "none"}, "notes_on_the_results": {"notes": ["Without the coupling, neither edge is a threefold level that lies clear of the other bands, so no split-off energy is given.", "Spins at the valence edge: the band's two branches lie 10 meV apart, with their spins along [0 1 0]. The edge is a valley away from the k-points at which time reversal makes them meet, so it has no linear coefficient.", "Spins at the conduction edge: the band's two branches lie within 1 meV of each other. Near Γ they have no splitting that is linear in k, or one with a coefficient under 0.05 eV Å. The fit gives about 0.008, which is too small to be resolved here."]}, "run_times": {"this_property": ["r²SCAN single point, 2 runs (10 atoms): 5 s (75 k-points) and 8 s (240 k-points) on 4 vCPUs.", "r²SCAN single point with band energies, 2 runs (10 atoms, 75 k-points): 11 s (bands at 23 k-points) and 14 s (bands at 92 k-points) on 4 vCPUs (Intel Xeon).", "r²SCAN+SOC single point with band energies (10 atoms, 75 k-points, with a search for the band edges over many further k-points): 12 s on 16 vCPUs (AMD EPYC).", "Together these used 5.7 vCPU-minutes."]}}